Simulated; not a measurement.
{"formula": "CaIn2F8", "space_group": "C2/m", "property": "Seebeck coefficient against doping and temperature", "of": {"carriers": "electrons"}, "method": {"name": "Boltzmann equation at a constant relaxation time, on r²SCAN's bands with spin–orbit coupling", "program": "The DFT code and BoltzTraP2 26.3.1", "known_error": "In our only tests with gaps over 1 eV in r²SCAN, on three oxides and TiCoSb, whose gaps reach 2.2 eV, it fell short of all 14 measured coefficients, typically by a third."}, "notes": ["BoltzTraP2 interpolated the bands from 131 k-points that symmetry leaves distinct, and misses further points near the edges by about 1 meV.", "Each mass is that of one parabolic band with as many electrons and the same conductivity or Seebeck coefficient.", "The values without an axis are for grains of all orientations side by side. In so low a symmetry the axes are the conductivity's principal ones, which are found anew at each doping and temperature.", "While one sign of carrier conducts, the coefficient depends on how the relaxation time changes with energy, and not on its length. The second set of values has scattering in proportion to the density of states, which in doped crystals missed measurements by more, nearly always falling short, and sometimes had the wrong sign.", "The highest power factor is sought among the dopings of 10¹⁷ to 10²¹ per cm³ that give the coefficient the carriers' own sign, and leave the Fermi level within 0.5 eV of the gap.", "Doping only moves the Fermi level in the static crystal's bands, which is crude at 10²¹ per cm³. Phonon drag and polarons are left out, and whether the crystal can be so doped or so heated isn't calculated.", "The remaining notes are on the crystal's structure and ground state.", "The gap of a halide in r²SCAN is typically 25 to 35% too narrow, by our tests."], "caution": "Some of these results are doubtful; see the notes after them.", "structure": {"cell": {"a": 8.886, "b": 6.689, "c": 5.512, "beta": 103.21}, "sites": [["Ca", "2a", 0, 0, 0], ["In", "4i", 0.3192, 0, 0.5561], ["F", "4i", 0.1883, 0, 0.811], ["F", "4i", 0.438, 0, 0.2683], ["F", "8j", 0.1433, 0.1921, 0.3206]], "relaxed_in": "r²SCAN", "starting_structure": "a calculated one from the Alexandria database"}, "values": {"net_doping_per_cm3": [1e+18, 1e+19, 1e+20, 1e+21], "seebeck_coefficient_microvolt_per_K": {"300 K": [-424, -232, -79, null], "600 K": [-514, -318, -140, null], "900 K": [-568, -371, -184, null]}, "seebeck_coefficient_with_scattering_by_density_of_states_microvolt_per_K": {"300 K": [-374, -187, -52, null], "600 K": [-465, -270, -100, null], "900 K": [-517, -320, -138, null]}, "seebeck_coefficient_by_axis_microvolt_per_K": {"best conducting": {"300 K": [-424, -232, -79, null], "600 K": [-515, -319, -140, null], "900 K": [-569, -372, -185, null]}, "second": {"300 K": [-424, -232, -79, null], "600 K": [-514, -318, -140, null], "900 K": [-568, -371, -184, null]}, "third": {"300 K": [-423, -231, -78, null], "600 K": [-513, -317, -138, null], "900 K": [-566, -369, -182, null]}}, "conductivity_over_relaxation_time_1e18_per_ohm_m_s": {"300 K": [0.048, 0.48, 4.6, null], "600 K": [0.046, 0.46, 4.5, null], "900 K": [0.045, 0.45, 4.4, null]}, "conductivity_over_relaxation_time_by_axis_1e18_per_ohm_m_s": {"best conducting": {"300 K": [0.052, 0.51, 5.0, null], "600 K": [0.05, 0.5, 4.9, null], "900 K": [0.049, 0.49, 4.8, null]}, "second": {"300 K": [0.051, 0.51, 4.9, null], "600 K": [0.05, 0.5, 4.8, null], "900 K": [0.048, 0.48, 4.7, null]}, "third": {"300 K": [0.04, 0.4, 3.9, null], "600 K": [0.039, 0.39, 3.8, null], "900 K": [0.038, 0.37, 3.6, null]}}, "fermi_level_above_the_conduction_band_bottom_eV": {"300 K": [-0.06, 0.0, 0.13, null], "600 K": [-0.18, -0.06, 0.11, null], "900 K": [-0.32, -0.14, 0.08, null]}, "conductivity_mass_in_electron_masses": {"300 K": [0.59, 0.59, 0.61, null], "600 K": [0.61, 0.61, 0.63, null], "900 K": [0.63, 0.63, 0.64, null]}, "seebeck_mass_in_electron_masses": {"300 K": [0.58, 0.58, 0.59, null], "600 K": [0.59, 0.59, 0.59, null], "900 K": [0.59, 0.59, 0.6, null]}, "highest_power_factor_over_relaxation_time_1e10_W_per_m_K2_s": {"300 K": 3.2, "600 K": 8.8, "900 K": 16}, "doping_at_that_power_factor_per_cm3": {"300 K": 4e+19, "600 K": 1e+20, "900 K": 2e+20}, "seebeck_coefficient_at_that_power_factor_microvolt_per_K": {"300 K": -130, "600 K": -135, "900 K": -136}, "gap_of_these_bands_eV": 5.46}, "ground_state": {"method": "r²SCAN", "program": "dft", "energy_above_hull_meV_per_atom": 33, "magnetic_order": "none"}, "notes_on_the_results": {"notes": ["The bands have a gap of 5.46 eV, against a gap of 5.46 eV without spin–orbit coupling.", "Within 0.3 eV of their bottom, the conduction bands have minima at Γ (one valley).", "A null Seebeck coefficient at one doping is where the Fermi level would lie over 0.5 eV beyond the gap, which wasn't calculated."]}, "run_times": {"this_property": ["r²SCAN+SOC single point with band energies, 3 runs (11 atoms, 60 k-points): from 9 s (bands at 18 k-points) to 19 s (bands at 72 k-points) on 16 vCPUs (AMD EPYC), summing to 42 s.", "BoltzTraP2, band interpolation and Boltzmann transport (11 atoms, 15 bands, 131 irreducible k-points): 8 s on 4 vCPUs (Intel Xeon).", "BoltzTraP2, band interpolation and search for valleys (11 atoms, 15 bands, 131 irreducible k-points): 3 s on 4 vCPUs (Intel Xeon).", "Together these used 12 vCPU-minutes."]}}